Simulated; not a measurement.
{"formula": "Sr3B2S6", "space_group": "C2/c", "property": "lattice thermal conductivity", "of": {"temperature_K": 300}, "method": {"name": "the phonons' Boltzmann equation with three-phonon, four-phonon and isotope scattering, and wave-like tunnelling between branches, on forces from r²SCAN", "program": "The DFT code, phono3py 4.13 and FourPhonon 1.3, with our own scripts for the force constants", "known_error": "In our test of r²SCAN near 300 K on 44 crystals that are bonded in three dimensions, it lay typically 13% above single crystals' measured values and 50% above polycrystals', and one in ten was off by a factor of 2."}, "notes": ["The conductivity is a mean over directions, for the perfect lattice as it is at 0 K, whether or not that survives to this temperature.", "The force constants were fitted to the forces in 70 randomly displaced supercells, with Born charges found by perturbation theory with r²SCAN.", "The strongest bonds set the cubic forces' share, which says little of a loosely held atom.", "The carriers' medians are weighted by the heat that each mode carries, and that of the free path needn't be the product of the other two. These medians follow whichever modes still carry the heat, so more scattering can raise them.", "Branches are counted from the lowest at each wavevector.", "The phonons' mesh has 270 wavevectors, and a listed mode's share of the heat is that of all its equivalent wavevectors together. The modes nearest Γ also stand for the longer waves that the mesh misses, so their shares, and those of the lowest frequencies, depend on the mesh.", "Tunnelling between branches is in the conductivity, and is left out of the shares of the heat and of the medians.", "The grains' walls are taken to scatter every phonon. The values by axis within one grain have the bulk crystal's tunnelling.", "An element's sites are numbered in the order in which the structure lists them.", "Wavevectors q are in the reciprocal axes of the conventional cell.", "The remaining notes are on the crystal's structure and ground state.", "The gap in r²SCAN is typically 20 to 30% too narrow, by our tests."], "structure": {"cell": {"a": 10.241, "b": 6.646, "c": 15.512, "beta": 102.3}, "sites": [["Sr", "4e", 0, 0.0192, 0.25], ["Sr", "8f", 0.1628, 0.4862, 0.5868], ["B", "8f", 0.1386, 0.3967, 0.8649], ["S", "8f", 0.0744, 0.2027, 0.9294], ["S", "8f", 0.111, 0.3416, 0.3923], ["S", "8f", 0.2218, 0.3069, 0.7801]], "relaxed_in": "r²SCAN", "starting_structure": "a measured one from the Crystallography Open Database"}, "values": {"conductivity_W_per_m_K": 1.6, "conductivity_by_axis_W_per_m_K": {"a": 1.8, "b": 1.5, "c": 1.4}, "principal_conductivities_W_per_m_K": [1.4, 1.5, 2.0], "isotopically_pure_conductivity_W_per_m_K": 1.6, "conductivity_in_100_nm_grains_W_per_m_K": 1.3, "conductivity_by_axis_within_one_100_nm_grain_W_per_m_K": {"a": 1.5, "b": 1.2, "c": 1.1}, "frequency_below_which_heat_is_carried_in_100_nm_grains_cm-1": {"50%": 57, "90%": 116}, "percent_of_heat_by_the_lowest_three_branches_in_100_nm_grains": 47, "lattice_thermal_diffusivity_mm2_per_s": 1.1, "isochoric_heat_capacity_MJ_per_m3_K": 1.48, "heat_carriers": {"median_free_path_nm": 17, "median_speed_km_per_s": 2.5, "median_lifetime_ps": 6.5, "percent_of_heat_capacity_that_carries_half_the_heat": 0.9}, "frequency_below_which_heat_is_carried_cm-1": {"50%": 49, "90%": 107}, "percent_of_heat_by_frequency_cm-1": {"0 to 20": 5, "20 to 40": 36, "40 to 60": 22, "60 to 80": 13, "80 to 100": 10, "100 to 120": 5, "120 to 140": 2, "140 to 160": 2, "over 160": 3}, "percent_of_heat_by_branch": {"1": 12, "2": 27, "3": 16, "4": 8, "5": 10, "6": 2, "7 to 66": 25}, "modes_that_carry_the_most_heat": [{"branch": 3, "at": "q = (0, 1/9, 0)", "equivalent_wavevectors": 2, "frequency_cm-1": 28, "speed_km_per_s": 4.9, "lifetime_ps": 31, "percent_of_heat": 4.7}, {"branch": 2, "at": "q = (0, 0, 1/3)", "equivalent_wavevectors": 2, "frequency_cm-1": 23, "speed_km_per_s": 3.0, "lifetime_ps": 53, "percent_of_heat": 4.5}, {"branch": 2, "at": "q = (1/5, 1/9, 0)", "equivalent_wavevectors": 4, "frequency_cm-1": 27, "speed_km_per_s": 3.1, "lifetime_ps": 33, "percent_of_heat": 4.1}, {"branch": 3, "at": "q = (1/5, 0, 0)", "equivalent_wavevectors": 2, "frequency_cm-1": 31, "speed_km_per_s": 4.7, "lifetime_ps": 18, "percent_of_heat": 3.2}, {"branch": 2, "at": "q = (0, 1/9, 1/3)", "equivalent_wavevectors": 4, "frequency_cm-1": 28, "speed_km_per_s": 3.2, "lifetime_ps": 20, "percent_of_heat": 3.0}, {"branch": 2, "at": "q = (1/5, 0, 0)", "equivalent_wavevectors": 2, "frequency_cm-1": 19, "speed_km_per_s": 3.3, "lifetime_ps": 24, "percent_of_heat": 2.1}, {"branch": 3, "at": "q = (1/5, 1/9, 0)", "equivalent_wavevectors": 4, "frequency_cm-1": 40, "speed_km_per_s": 4.3, "lifetime_ps": 8.6, "percent_of_heat": 2.1}, {"branch": 5, "at": "q = (1/5, 0, 1/3)", "equivalent_wavevectors": 2, "frequency_cm-1": 54, "speed_km_per_s": 4.7, "lifetime_ps": 12, "percent_of_heat": 1.7}], "heat_capacity_weighted_anharmonic_linewidth_percent_of_frequency": 2.4, "cubic_forces_at_classical_thermal_displacements_percent_of_harmonic": 17, "four_phonon_percent_of_heat_carrying_phonons_scattering": 8, "tunnelling_percent_of_conductivity": 15}, "ground_state": {"method": "r²SCAN", "program": "dft", "energy_above_hull_meV_per_atom": 0, "magnetic_order": "none"}, "notes_on_the_results": {"notes": ["The direction of the lowest principal value lies 19° from c.", "The conductivity would be 8% higher without four-phonon scattering, and unchanged in the relaxation-time approximation.", "Our own correction for the longest sound waves, which phono3py's mesh samples poorly, gives 13% of the conductivity.", "Tunnelling isn't calculated again for the mean values without four-phonon scattering, with one isotope of each element and in grains, but is held at 0.24 W/(m K).", "By the fitted force constants, the lowest optical mode at Γ is 44 cm⁻¹, moving the atoms mostly along b, with 53% of its kinetic energy on Sr (28% on Sr2 and 25% on Sr1) and 41% on S (17% on S3 and 12% on S2); and the lowest mode of the waves that double the cell, at q = (0, 0, 1/2), is 27 cm⁻¹, moving the atoms mostly along b, with 55% of its kinetic energy on Sr (35% on Sr2 and 20% on Sr1) and 40% on S (14% on S3 and 13% on S1). Under 40 cm⁻¹ the fit can be off by tens of cm⁻¹, and can hide a weak instability.", "A separate calculation of its harmonic spectrum, by frozen waves, found no imaginary mode at its own wavevectors."]}, "run_times": {"this_property": ["Drawing of randomly displaced supercells: 2 s on 4 vCPUs (AMD EPYC).", "r²SCAN single point, 74 runs: from 8 s (66 atoms, 3 k-points) to 39 s (110 atoms, 2×2×2 k-mesh) on 16 vCPUs (AMD EPYC), summing to 21 min.", "r²SCAN DFPT permittivity and Born charges with their ground state (22 atoms, 32 k-points, further k-points of its own for the field's response): 33 s on 16 vCPUs (AMD EPYC).", "phono3py and FourPhonon, phonon Boltzmann transport with three-phonon scattering and randomly sampled four-phonon processes, after a fit of force constants to given forces (22 atoms, 270 three-phonon q-points): 6.2 min on 16 vCPUs (AMD EPYC).", "Together these used 7.4 vCPU-hours."]}}